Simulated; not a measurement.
{"formula": "SrYIn", "space_group": "P4/nmm", "property": "magnetic ground state among collinear orders", "method": {"name": "r²SCAN", "program": "dft", "known_error": "On metals with no moment on V to Ni or in an f shell in our tests, it told rightly whether a magnet has a net moment or is an antiferromagnet in 4 of 7, gave moments to 7 of 18 that have no magnetic order, and made weak magnets' moments several times too large. Its competing phases and elements may have used any of our builds. Put on one zero, their energies agreed within 0.13 meV per atom in nine of ten, but about one magnetic run in fifty ended in another state."}, "values": {"magnetic_order": "none", "kind_of_order_is_decided_in_this_method": true, "net_moment_μB_per_formula_unit": 0.0}, "structure": {"origin_choice": 2, "cell": {"a": 5.206, "c": 7.993}, "sites": [["Sr", "2c", 0.25, 0.25, 0.3591], ["Y", "2a", 0.75, 0.25, 0], ["In", "2c", 0.25, 0.25, 0.78]], "relaxed_in": "r²SCAN", "starting_structure": "a calculated one from the Alexandria database"}, "ground_state": {"method": "r²SCAN", "program": "dft", "energy_above_hull_meV_per_atom": 47}, "notes_on_the_results": {"notes": ["Weak moments appear on a coarse mesh of k-points, but not on the finest."]}}